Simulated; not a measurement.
{"formula": "Al4Sb3As", "space_group": "P-43m", "property": "lattice thermal conductivity", "of": {"temperature_K": 600}, "method": {"name": "the phonons' Boltzmann equation with three-phonon, four-phonon and isotope scattering, and wave-like tunnelling between branches, on forces from r²SCAN+rVV10", "program": "The DFT code, phono3py 4.13 and FourPhonon 1.3, with our own scripts for the force constants", "known_error": "In our test of r²SCAN near 300 K on 44 crystals that are bonded in three dimensions, it lay typically 13% above single crystals' measured values and 50% above polycrystals', and one in ten was off by a factor of 2."}, "notes": ["The conductivity is the ordered model's. Scattering by disorder is left out, so the disordered alloy's may be several times lower, above all where it mixes unlike masses.", "The conductivity is a mean over directions, for the perfect lattice as it is at 0 K, whether or not that survives to this temperature.", "The force constants were fitted to the forces in 78 randomly displaced supercells, with Born charges found by perturbation theory with r²SCAN.", "The strongest bonds set the cubic forces' share, which says little of a loosely held atom.", "The carriers' medians are weighted by the heat that each mode carries, and that of the free path needn't be the product of the other two. These medians follow whichever modes still carry the heat, so more scattering can raise them.", "Branches are counted from the lowest at each wavevector.", "The phonons' mesh has 1,331 wavevectors, and a listed mode's share of the heat is that of all its equivalent wavevectors together. The modes nearest Γ also stand for the longer waves that the mesh misses, so their shares, and those of the lowest frequencies, depend on the mesh. The four-phonon rates are sampled at random, so the lifetime and share of a mode that is scattered mostly that way can be far off.", "Tunnelling between branches is in the conductivity, and is left out of the shares of the heat and of the medians. Tunnelling isn't calculated again for any figure in grains, with one isotope or without four-phonon scattering.", "The grains' walls are taken to scatter every phonon.", "Wavevectors q are in the reciprocal axes of the conventional cell.", "The values leave out spin–orbit coupling.", "The remaining notes are on the crystal's structure and ground state.", "Without spin–orbit coupling, a narrow gap in r²SCAN+rVV10 of a compound of Sb, Te, Hg or Tl can be too wide as well as too narrow.", "With spin–orbit coupling a gap in r²SCAN+rVV10 is usually too narrow, so it needn't be nearer the real one than the gap without."], "structure": {"cell": {"a": 6.035}, "sites": [["Al", "4e", 0.2402, 0.2402, 0.2402], ["Sb", "3c", 0, 0.5, 0.5], ["As", "1a", 0, 0, 0]], "relaxed_in": "r²SCAN+rVV10", "starting_structure": "an ordered model of a disordered alloy, made by putting other elements into a structure from the Materials Project or the Crystallography Open Database and relaxing it with the learned potential PET-OMat"}, "values": {"conductivity_W_per_m_K": 18, "isotopically_pure_conductivity_W_per_m_K": 18, "conductivity_in_100_nm_grains_W_per_m_K": 7.8, "lattice_thermal_diffusivity_mm2_per_s": 12, "isochoric_heat_capacity_MJ_per_m3_K": 1.47, "heat_carriers": {"median_free_path_nm": 200, "median_speed_km_per_s": 2.4, "median_lifetime_ps": 72, "percent_of_heat_capacity_that_carries_half_the_heat": 1.6}, "frequency_below_which_heat_is_carried_cm-1": {"50%": 49, "90%": 96}, "percent_of_heat_by_frequency_cm-1": {"0 to 20": 8, "20 to 40": 26, "40 to 60": 31, "60 to 80": 16, "80 to 100": 11, "100 to 120": 4, "over 120": 4}, "percent_of_heat_by_branch": {"1": 26, "2": 28, "3": 20, "4": 3, "5": 3, "6": 4, "7 to 24": 16}, "modes_that_carry_the_most_heat": [{"branch": 3, "at": "q = (1/11, 1/11, 0)", "equivalent_wavevectors": 12, "frequency_cm-1": 37, "speed_km_per_s": 4.9, "lifetime_ps": 140, "percent_of_heat": 5.1}, {"branch": 3, "at": "q = (1/11, 0, 0)", "equivalent_wavevectors": 6, "frequency_cm-1": 24, "speed_km_per_s": 4.7, "lifetime_ps": 200, "percent_of_heat": 3.9}, {"branch": 1, "at": "q = (2/11, 1/11, 0)", "equivalent_wavevectors": 24, "frequency_cm-1": 29, "speed_km_per_s": 2.9, "lifetime_ps": 150, "percent_of_heat": 2.8}, {"branch": 1, "at": "q = (1/11, 0, 0)", "equivalent_wavevectors": 6, "frequency_cm-1": 16, "speed_km_per_s": 3.1, "lifetime_ps": 330, "percent_of_heat": 2.7}, {"branch": 2, "at": "q = (1/11, 0, 0)", "equivalent_wavevectors": 6, "frequency_cm-1": 16, "speed_km_per_s": 3.1, "lifetime_ps": 330, "percent_of_heat": 2.7}, {"branch": 3, "at": "q = (2/11, 1/11, 0)", "equivalent_wavevectors": 24, "frequency_cm-1": 55, "speed_km_per_s": 4.4, "lifetime_ps": 57, "percent_of_heat": 2.6}, {"branch": 1, "at": "q = (1/11, 1/11, 0)", "equivalent_wavevectors": 12, "frequency_cm-1": 16, "speed_km_per_s": 2.3, "lifetime_ps": 310, "percent_of_heat": 2.4}, {"branch": 2, "at": "q = (3/11, 2/11, 1/11)", "equivalent_wavevectors": 48, "frequency_cm-1": 50, "speed_km_per_s": 2.8, "lifetime_ps": 74, "percent_of_heat": 2.4}], "heat_capacity_weighted_anharmonic_linewidth_percent_of_frequency": 0.78, "cubic_forces_at_classical_thermal_displacements_percent_of_harmonic": 23, "four_phonon_percent_of_heat_carrying_phonons_scattering": 28, "tunnelling_percent_of_conductivity": 1}, "ground_state": {"method": "r²SCAN+rVV10", "program": "dft", "energy_above_hull_meV_per_atom": 25, "magnetic_order": "none"}, "notes_on_the_results": {"notes": ["The conductivity would be 54% higher without four-phonon scattering, and unchanged in the relaxation-time approximation.", "Our own correction for the longest sound waves, which phono3py's mesh samples poorly, gives 9% of the conductivity.", "A separate calculation of its harmonic spectrum, by frozen waves, found no imaginary mode at its own wavevectors."]}, "run_times": {"this_property": ["Drawing of randomly displaced supercells: 1 s on 4 vCPUs (Intel Xeon).", "r²SCAN+rVV10 single point, 66 runs: from 4 s (32 atoms, 2×2×2 k-mesh) to 15 s (40 atoms, 18 k-points) on 16 vCPUs (AMD EPYC), summing to 8.7 min.", "r²SCAN+rVV10 single point, 16 runs: from 8 s (24 atoms, 2×2×2 k-mesh) to 19 s (32 atoms, 6 k-points) on 4 vCPUs (AMD EPYC), summing to 3.2 min.", "r²SCAN DFPT permittivity and Born charges with their ground state (8 atoms, 5×5×5 k-mesh, 5×5×5 k-mesh for the density and further k-points of its own for the field's response): 13 s on 16 vCPUs (AMD EPYC).", "phono3py and FourPhonon, phonon Boltzmann transport with three-phonon scattering and randomly sampled four-phonon processes, after a fit of force constants to given forces (8 atoms, 1,331 three-phonon q-points): 53 s on 16 vCPUs (Intel Xeon).", "Together these used 2.8 vCPU-hours."]}}